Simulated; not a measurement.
{"formula": "Rb2AgMnS4", "space_group": "Fddd", "property": "orbital make-up of the electronic states", "method": {"name": "r²SCAN+rVV10, with Löwdin's projections of the states", "program": "our DFT code", "known_error": "In our tests on 61 crystals, our DFT code and VASP agreed within 0.05 eV on a centre and 1 point on a share nine times in ten, but another choice of orbitals often changes a share by 10 to 60% of itself, and typically moves a centre by 0.1 eV, or by 0.3 for an early metal's d and 0.7 for a metal's p."}, "notes": ["Our DFT code projects the states on free atoms' orbitals, made orthogonal by Löwdin's method, and our own script averages over energy, so counts and shares are approximate.", "A shell's centre is the mean energy of the middle 80% of its filled states, over all its element's atoms, and its marks are the means around their 10% and 90% points. Its count includes its share of the bonds, so a formally empty shell has one too.", "Energies are from the valence-band top, and states are counted down to −12 eV, or −17 for Rb 4p and S 3p. A shell may have gaps between its marks, so its centre is a mean and needn't be a level. Weight in a distant band can pull a mark far out, and the centre too.", "The shares of the highest filled and the lowest empty state are means over any states that are degenerate with them. Those within 0.3 eV can differ, since a flatter band nearby can outweigh that state.", "The rest of the states lies in shells that aren't named, such as most elements' outer s, or in no orbital, as between the atoms. Most metals' empty p shells aren't projected on, so their neighbours' counts and shares take in part of that weight.", "These states are calculated without spin–orbit coupling, which would split Rb 4p.", "The remaining notes are on the crystal's structure and ground state.", "Without a U, the gap in r²SCAN+rVV10 of a compound with moments on an open d shell can be several times too narrow.", "r²SCAN+rVV10 can choose the wrong magnetic order, or give one to a crystal that really has none."], "values": {"filled_shells": {"Rb 4p": {"electrons_per_atom": 6.0, "centre_eV": -10.93, "lower_mark_eV": -11.1, "upper_mark_eV": -10.8}, "Ag 4d": {"electrons_per_atom": 9.6, "centre_eV": -4.21, "lower_mark_eV": -5.1, "upper_mark_eV": -1.9}, "Mn 3d": {"electrons_per_atom": 5.4, "centre_eV": -3.22, "lower_mark_eV": -4.6, "upper_mark_eV": -1.1}, "S 3p": {"electrons_per_atom": 4.8, "centre_eV": -2.63, "lower_mark_eV": -4.7, "upper_mark_eV": -0.7}}, "shares_within_0.3_eV_of_the_valence_band_top_percent": {"S 3p": 78, "Ag 4d": 10, "Mn 3d": 9, "the rest": 3}, "shares_within_0.3_eV_of_the_conduction_band_bottom_percent": {"S 3p": 51, "Mn 3d": 37, "Ag 4d": 3, "the rest": 9}, "shares_of_the_highest_filled_state_percent": {"S 3p": 79, "Mn 3d": 11, "Ag 4d": 8, "the rest": 2}, "shares_of_the_lowest_empty_state_percent": {"S 3p": 47, "Mn 3d": 41, "Ag 4d": 2, "the rest": 9}, "other_spins_edge_below_the_valence_band_top_eV": 0.08, "other_spins_edge_above_the_conduction_band_bottom_eV": 1.02, "top_and_bottom_have_opposite_spins": false}, "structure": {"origin_choice": 2, "cell": {"a": 5.799, "b": 12.959, "c": 22.86}, "sites": [["Rb", "16g", 0.125, 0.125, 0.3031], ["Ag", "8a", 0.125, 0.125, 0.125], ["Mn", "8b", 0.125, 0.125, 0.625], ["S", "32h", 0.0785, 0.2779, 0.8197]], "relaxed_in": "r²SCAN+rVV10", "starting_structure": "a calculated one from the Alexandria database"}, "ground_state": {"method": "r²SCAN+rVV10", "program": "our DFT code", "energy_above_hull_meV_per_atom": 95, "magnetic_order": "ferromagnetic"}, "notes_on_the_results": {"notes": ["The highest energy at which Rb 4p holds most of the states is −10.71 eV, and the next band begins 4.95 eV above that."]}, "run_times": {"this_property": ["Our DFT code, r²SCAN+rVV10 single point with density of states (16 atoms, 6×6×6 k-mesh, 11×11×11 k-mesh for the density of states, spin-polarised): 2.9 min on 16 vCPUs (Intel Xeon)."]}}